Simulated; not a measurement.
{"formula": "CrO(SeO4)", "space_group": "P-1", "property": "a calculation that gave no result", "of": {"calculation": "the electrons' response", "settings": {"functional": "hse06"}}, "method": {"name": "the electrons' response in HSE06, for the crystal as relaxed in r²SCAN", "program": "dft"}, "notes": ["The remaining notes are on the crystal's structure and ground state.", "r²SCAN can choose the wrong magnetic order, or give one to a crystal that really has none."], "caution": "The crystal's structure or ground state is in some doubt; see the notes after the results.", "structure": {"cell": {"a": 5.242, "b": 5.265, "c": 7.008, "alpha": 109.67, "beta": 109.46, "gamma": 91.14}, "sites": [["Cr", "1a", 0, 0, 0], ["Cr", "1b", 0, 0, 0.5], ["Se", "2i", 0.3788, 0.6244, 0.2512], ["O", "2i", 0.0442, 0.9585, 0.7419], ["O", "2i", 0.2507, 0.7336, 0.0482], ["O", "2i", 0.2748, 0.7575, 0.4583], ["O", "2i", 0.2855, 0.3237, 0.6558], ["O", "2i", 0.3174, 0.2908, 0.1579]], "relaxed_in": "r²SCAN", "starting_structure": "a calculated one from the Alexandria database"}, "ground_state": {"method": "r²SCAN", "program": "dft", "energy_above_hull_meV_per_atom": 55, "magnetic_order": "antiferromagnetic", "kind_of_order_is_decided_in_this_method": false}, "notes_on_the_results": {"notes": ["The electrons, or their response, did not reach self-consistency.", "The remaining notes are on the crystal's structure and ground state.", "The magnetic order is undecided, since the lowest states are too close to rank with confidence.", "Without a U, the gap in r²SCAN of a compound with moments on an open d shell can be several times too narrow."]}, "run_times": {"this_calculation": ["HSE06 single point (28 atoms, 3×3×3 k-mesh, spin-polarised): 49 s on 16 vCPUs (AMD EPYC).", "HSE06 DFPT permittivity and Born charges with their ground state, stopped by an error, 2 runs (28 atoms, 3×3×3 k-mesh, spin-polarised): 9.6 to 14 min each on 32 vCPUs (Intel Xeon).", "Together these used 13 vCPU-hours."]}}